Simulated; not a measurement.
{"subject": "Diffusion of one Ga adatom on monolayer 1T-SnS₂", "series": ["Adatoms on monolayer 1T-SnS₂, in which the adatom changes", "Ga adatoms on free-standing monolayers, in which the monolayer changes"], "substrate": "The cell has Sn₁₆S₃₂ and one adatom, in 14.62 × 14.62 Å at 60°, and is 18.4 Å high. The sheet is free-standing, with no atom held, and its unstrained r²SCAN+rVV10 lattice constant is 3.655 Å. The clean slab was relaxed in each semilocal method, also from one random shake, which found nothing lower by over 0.02 eV.", "method": {"r²SCAN+rVV10": "Plane-wave PAW in the DFT code, with a cutoff of 450 eV (the middle of a smooth one), 2 × 2 k-points centred on Γ, Gaussian smearing of 0.01 eV extrapolated to zero, and a dipole correction. Spin is collinear, with a free moment. Each site and saddle is converged to 0.03 eV/Å on DFT's own forces, and each saddle's DFT curvature along its path is negative or nearly zero, unless a doubt says otherwise. Forces had an SCF tolerance of 1e-6 eV an atom, which is looser than the default. Each energy had the default, and the program's search for lower electronic states.", "rev-vdW-DF2": "Converged in the same way at its own lattice constant (+0.8%), with a cutoff of 420 eV. Its points began at r²SCAN+rVV10's, and it had no search of its own for other sites or paths.", "PBEsol": "Converged in the same way at its own lattice constant (-0.3%), with a cutoff of 420 eV. Its points began at r²SCAN+rVV10's, and it had no search of its own for other sites or paths.", "HSE06+D3(BJ)": "Single points on r²SCAN+rVV10's structures, at 420 eV, with the search for lower electronic states. D3 has its published weights, under which its coefficients can jump along a path, so the barriers are HSE06's without it. Only each route's highest saddle was repeated.", "search": "The learned potential PET-MAD-S v1.6.0, corrected to this case's 18 r²SCAN+rVV10 points, proposed the structures. From 8 unlike places it found 2 sites and traced 2 paths between sites. Exchange with the surface's atoms isn't covered. Every energy here is DFT's, but which sites a saddle joins, and the stability of each point in other directions, rest on that corrected potential.", "left_out": "The energies have no zero-point or thermal part, and no spin–orbit coupling. The cell is neutral, and the surface has no defects but those named."}, "known_errors": ["Against 87 measured barriers on flat faces, mostly of metals, r²SCAN+rVV10's median error is 26% (0.08 eV), more often too high than too low, which misses our mark of 20%. Between cases that share an adatom or a substrate and differ by over 0.1 eV, it has the right order in 169 of 186 pairs, with a mean error of 47% of the mean difference. The measurements have errors too, and those of different laboratories sometimes differ severalfold. Only 9 of them aren't on metals (Ge(001), Si(001), TiO2(110), graphene), and there the median error is 31% (0.09 eV), or 26% in PBEsol.", "Against 26 measured adsorption energies of metal atoms, nearly all on metals, r²SCAN+rVV10's median error is 26% (0.53 eV; always guessing the measured median gives 15%), and it binds too strongly in 21. That misses our mark of 10%.", "A harder search from other starts, begun on another potential, was made for 10 random cases of this sort. It changed 1 of 8 barriers by over 0.03 eV (+0.03 eV), and 1 more had a value in only one of the searches. Rearranged structures are only met by chance, and it met one over 0.1 eV below the usual search's lowest in none of those cases. In one its lowest site was 0.4 eV (15%) higher.", "In 5 random cases on sheets, a wider cell changed barriers by a mean of 0.01 eV (2% of their mean size) and at most 0.02 eV, and adsorption energies by a mean of 0.03 eV (1% of their mean size) and at most 0.08 eV. In 1 case the larger cell gave no barrier."], "meanings": "An adsorption energy is from the clean slab and the free atom, and is negative where the atom binds. A barrier for hopping is the highest saddle on the lowest route that was found from the adatom's lowest site to a copy of it, less that site's energy. A structure counts as rearranged, and not as a site, if an atom of the slab has left its place, or if the adatom lies over 2 Å below where it would touch the slab from above (by covalent radii).", "doubts": ["Some of these results are doubtful; see the notes after them."], "energies_eV": {"barrier for hopping, in the easiest direction": {"r²SCAN+rVV10": 0.141, "rev-vdW-DF2": 0.136, "PBEsol": 0.179, "HSE06": 0.122}, "adsorption energy": {"r²SCAN+rVV10": -2.329, "rev-vdW-DF2": -2.559, "PBEsol": -2.661, "HSE06+D3(BJ)": -2.299}}, "agreement_between_methods": ["The barrier for hopping spans 0.057 eV among these 4 methods, or 39% of their mean size.", "The adsorption energy spans 0.362 eV among these 4 methods, or 15% of their mean size.", "They agree on the sign of each energy that more than one of them gives."], "rates_per_second": {"about": "At 25, 100, 250 and 400 °C, for crossing one copy of that saddle from the site that its barrier counts from, by transition-state theory with no tunnelling or recrossing. Every method takes r²SCAN+rVV10's prefactors, which treat the adatom alone, on a held slab, as a quantum harmonic oscillator. The prefactors haven't been checked against measurements, and an error of 0.1 eV in a barrier changes a rate 49-fold at 25 °C and 5.6-fold at 400 °C.", "hopping, in the easiest direction": {"prefactor": "1.6e12, 1.6e12, 1.6e12, 1.6e12 (from vibrations of 2.0, 2.0 and 3.3 THz at the site, and 2.3 and 3.6 THz across the saddle)", "note": "The barrier is under 3 kT from 250 °C in HSE06, and from 400 °C in r²SCAN+rVV10 and rev-vdW-DF2. The motion is then no longer by separate hops, and the rate is only a scale.", "r²SCAN+rVV10": "6.7e9, 2.0e10, 7.1e10, 1.4e11", "rev-vdW-DF2": "8.1e9, 2.3e10, 7.9e10, 1.5e11", "PBEsol": "1.5e9, 6.2e9, 3.0e10, 7.4e10", "HSE06": "1.4e10, 3.6e10, 1.1e11, 2.0e11", "fastest_over_slowest": "9.2, 5.9, 3.5, 2.7"}}, "routes_in_r²SCAN+rVV10": {"barrier for hopping, in the easiest direction": "Routes of this height span the whole plane. On the corrected potential one of them has 2 moves, of 2.1 and 2.1 Å, and advances by (1.8, -3.2) Å."}, "sites_and_saddles_in_r²SCAN+rVV10": {"lowest site": {"place": "the site above a chalcogen of the lower plane", "nearest_neighbours_A": "3 S at 2.73", "height_over_the_clean_slab's_outermost_atom_A": 1.78, "most_displaced_atom_of_the_slab": "Sn, by 0.06 Å", "adatom's_Bader_charge_e": 0.65, "adatom's_Hirshfeld_moment_muB": 0.0, "cell's_moment_muB": 0.47, "atoms_around_the_adatom_A": "Ga 0.00 0.00 0.00; S 1.80 -1.04 -1.77; S 0.00 2.07 -1.77; S -1.80 -1.04 -1.77; Sn 1.84 1.07 -3.29; Sn 0.00 -2.13 -3.29; Sn -1.85 1.07 -3.29"}, "saddle of the hop": {"energy_over_the_lowest_site_eV": 0.141, "place": "0.9 Å from the site above Sn", "nearest_neighbours_A": "2 S at 2.63", "height_over_the_clean_slab's_outermost_atom_A": 1.9, "most_displaced_atom_of_the_slab": "Sn, by 0.15 Å", "adatom's_Bader_charge_e": 0.66, "adatom's_Hirshfeld_moment_muB": 0.0, "cell's_moment_muB": 0.44, "adatom's_rough_share_of_the_motion_along_the_path": 0.97, "atoms_around_the_adatom_A": "Ga 0.00 0.00 0.00; S -1.79 0.13 -1.93; S 1.79 0.13 -1.93; S 0.00 -2.97 -1.92; Sn 0.00 -0.94 -3.51; S 0.00 3.27 -1.89"}, "other site 1": {"energy_over_the_lowest_site_eV": 0.062, "place": "the site above Sn", "nearest_neighbours_A": "3 S at 2.74, 1 Sn at 3.45", "height_over_the_clean_slab's_outermost_atom_A": 1.81, "most_displaced_atom_of_the_slab": "Sn, by 0.18 Å", "adatom's_Bader_charge_e": 0.66, "adatom's_Hirshfeld_moment_muB": 0.0, "atoms_around_the_adatom_A": "Ga 0.00 0.00 0.00; S 0.00 -2.05 -1.83; S -1.77 1.02 -1.83; S 1.77 1.02 -1.83; Sn 0.00 0.00 -3.45; S -3.65 -2.11 -1.80; S 3.66 -2.11 -1.80; S 0.00 4.22 -1.80"}}, "clean_surface": {"band_edges_on_a_Γ_centred_3x3_mesh_from_the_vacuum_eV": {"r²SCAN+rVV10": [-7.12, -5.16], "HSE06+D3(BJ)": [-7.41, -4.94]}, "the_same_at_the_k_points_of_the_adatom's_runs,_which_can_miss_the_edges": {"r²SCAN+rVV10": [-7.12, -5.16], "HSE06+D3(BJ)": [-7.41, -4.94]}}, "free_atom": {"moment_muB": {"r²SCAN+rVV10": 1.0, "rev-vdW-DF2": 1.0, "PBEsol": 1.0, "HSE06+D3(BJ)": 1.0}}, "notes_on_the_results": {"doubts": ["In r²SCAN+rVV10 the lowest site, saddle of the hop and other site 1 have partly filled or nearly touching levels, so the energy and moment there may depend on the cell and the k-mesh, and no polaron was sought.", "For the lowest site and saddle of the hop, the program warned in HSE06+D3(BJ) of excitonic instability.", "For the lowest site and saddle of the hop, the program warned in HSE06+D3(BJ) that the state's uneven filling of the k-points may be an artefact of exact exchange.", "In HSE06+D3(BJ) the lowest site and saddle of the hop have partly filled or nearly touching levels, so the energy and moment there may depend on the cell and the k-mesh, and no polaron was sought."]}, "run_times": ["r²SCAN+rVV10 scan of a sheet's lattice constant in the DFT code (3 atoms): 14 s on 8 vCPUs (AMD EPYC).", "r²SCAN+rVV10 relaxation of a clean slab (48 atoms): 58 s on 16 vCPUs (AMD EPYC).", "search for sites and paths on the learned potential PET-MAD-S v1.6.0 (49 atoms): 46 s on 8 vCPUs (AMD EPYC).", "r²SCAN+rVV10 single points that steer the search in the DFT code, 4 runs (49 atoms): 10 to 22 s each on one H100.", "search for sites and paths on the learned potential PET-MAD-S v1.6.0, corrected to the DFT points so far, 2 runs (49 atoms): 107 to 144 s each on 8 vCPUs (AMD EPYC).", "r²SCAN+rVV10 points that settle a minimum, and its search for lower states, in the DFT code, 2 runs (49 atoms): 30 to 33 s each on one H100.", "r²SCAN+rVV10 points that settle a saddle, and its search for lower states, in the DFT code (49 atoms): 54 s on one H100.", "r²SCAN+rVV10 single point of a clean slab, with the search for lower states, in the DFT code (48 atoms): 44 s on 16 vCPUs (AMD EPYC).", "r²SCAN+rVV10 states of a free atom in the DFT code (1 atoms): 423 s on 8 vCPUs (Intel Xeon).", "r²SCAN+rVV10 single point of a clean slab, for its band edges, in the DFT code (48 atoms): 8 s on one H200.", "r²SCAN+rVV10 single points for the adatom's vibrations in the DFT code, 2 runs (49 atoms): 15 to 20 s each on one H100.", "rev-vdW-DF2 scan of a sheet's lattice constant in the DFT code (3 atoms): 21 s on 8 vCPUs (AMD EPYC).", "rev-vdW-DF2 relaxation of a clean slab, 2 runs (48 atoms): 14 to 67 s each on 16 vCPUs (AMD EPYC).", "rev-vdW-DF2 single point of a clean slab, with the search for lower states, in the DFT code (48 atoms): 38 s on 16 vCPUs (AMD EPYC).", "rev-vdW-DF2 states of a free atom in the DFT code (1 atoms): 117 s on 8 vCPUs (AMD EPYC).", "rev-vdW-DF2 points that settle a minimum, and its search for lower states, in the DFT code, 2 runs (49 atoms): 24 to 25 s each on one H100.", "rev-vdW-DF2 points that settle a saddle, and its search for lower states, in the DFT code (49 atoms): 39 s on one H100.", "PBEsol scan of a sheet's lattice constant in the DFT code (3 atoms): 15 s on 8 vCPUs (AMD EPYC).", "PBEsol relaxation of a clean slab, 2 runs (48 atoms): 8 to 37 s each on 16 vCPUs (AMD EPYC).", "PBEsol single point of a clean slab, with the search for lower states, in the DFT code (48 atoms): 32 s on 16 vCPUs (AMD EPYC).", "PBEsol states of a free atom in the DFT code (1 atoms): 41 s on 8 vCPUs (AMD EPYC).", "PBEsol points that settle a minimum, and its search for lower states, in the DFT code, 2 runs (49 atoms): 21 to 22 s each on one H100.", "PBEsol points that settle a saddle, and its search for lower states, in the DFT code (49 atoms): 29 s on one H100.", "HSE06+D3(BJ) single point of a clean slab, with the search for lower states, in the DFT code (48 atoms): 22 s on one H200.", "HSE06+D3(BJ) states of a free atom in the DFT code (1 atoms): 130 s on 8 vCPUs (Intel Xeon).", "HSE06+D3(BJ) single point of a clean slab, for its band edges, in the DFT code (48 atoms): 8 s on one H200.", "HSE06+D3(BJ) single points, with the search for lower states, in the DFT code (49 atoms): 47 s on one H100."]}